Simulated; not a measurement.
{"formula": "GeS2", "space_group": "Fdd2", "property": "Bader charges", "method": {"name": "r²SCAN+rVV10, with Bader's analysis of the density", "program": "our DFT code", "known_error": "In our tests on over 100 crystals, our DFT code's and VASP's mean charges of an element differed by 0.01 e in the median, and by about 0.3 e at most, in perchlorates, where our DFT code's match a calculation with all the electrons."}, "notes": ["A Bader charge is not an oxidation state: in a salt it's usually smaller, and in an alloy it also counts how the atoms share the space.", "Our own script averages the atoms' charges, and gives any maximum of the density on a bond between two like atoms of a non-metal or metalloid to those atoms.", "The remaining notes are on the crystal's structure and ground state.", "The gap in r²SCAN+rVV10 is typically 20 to 30% too narrow, by our tests."], "structure": {"cell": {"a": 11.762, "b": 22.524, "c": 6.885}, "sites": [["Ge", "8a", 0, 0, 0], ["Ge", "16b", 0.1243, 0.1124, 0.2664], ["S", "16b", 0.0497, 0.4258, 0.3032], ["S", "16b", 0.0595, 0.3716, 0.8175], ["S", "16b", 0.0908, 0.2712, 0.4115]], "relaxed_in": "r²SCAN+rVV10", "starting_structure": "a calculated one from the Materials Project"}, "values": {"mean_charges_e": {"Ge": 1.42, "S": -0.71}, "mean_basin_volumes_Å3": {"Ge": 12.5, "S": 31.0}}, "ground_state": {"method": "r²SCAN+rVV10", "program": "our DFT code", "energy_above_hull_meV_per_atom": 6, "magnetic_order": "none"}, "notes_on_the_results": {"notes": ["The remaining notes are on the crystal's structure and ground state.", "The crystal's relaxation began in space group Pc with 36 atoms in the primitive cell, and ended within 0.03 Å of the higher symmetry of space group Fdd2.", "The crystal lies 6 meV per atom above another structure of this formula, a measured one (COD 1528803) in space group I-42d."]}, "run_times": {"this_property": ["Our DFT code, r²SCAN+rVV10 single point with Bader charges (18 atoms, 96 k-points): 20 s on 16 vCPUs (AMD EPYC)."]}}